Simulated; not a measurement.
{"formula": "Ni3Sb4O6F6", "space_group": "I-43m", "property": "Bader charges", "method": {"name": "r²SCAN+U (U = 2.4 eV on Ni), with Bader's analysis of the density", "program": "our DFT code", "known_error": "In our tests on over 100 crystals, our DFT code's and VASP's mean charges of an element differed by 0.01 e in the median, and by about 0.3 e at most, in perchlorates, where our DFT code's match a calculation with all the electrons."}, "notes": ["A Bader charge is not an oxidation state: in a salt it's usually smaller, and in an alloy it also counts how the atoms share the space.", "Our own script averages the atoms' charges, and gives any maximum of the density on a bond between two like atoms of a non-metal or metalloid to those atoms.", "The values leave out spin–orbit coupling.", "The remaining notes are on the crystal's structure and ground state.", "In our tests on oxides of divalent Mn or Ni, the gap in r²SCAN with a U was mostly too narrow, by up to 1.8 eV.", "r²SCAN+U can choose the wrong magnetic order, or give one to a crystal that really has none."], "values": {"mean_charges_e": {"Ni": 1.45, "Sb": 2.06, "O": -1.3, "F": -0.8}, "mean_basin_volumes_Å3": {"Ni": 8.5, "Sb": 19.8, "O": 13.6, "F": 13.3}}, "structure": {"cell": {"a": 8.103}, "sites": [["Ni", "6b", 0, 0.5, 0.5], ["Sb", "8c", 0.1622, 0.1622, 0.1622], ["O", "12e", 0.251, 0, 0], ["F", "12d", 0.25, 0.5, 0]], "relaxed_in": "r²SCAN+U (U = 2.4 eV on Ni)", "starting_structure": "a measured one from the Crystallography Open Database"}, "ground_state": {"method": "r²SCAN+U", "program": "our DFT code", "energy_above_hull_meV_per_atom": 0, "magnetic_order": "antiferromagnetic"}, "run_times": {"this_property": ["Our DFT code, r²SCAN+U single point with Bader charges (38 atoms, 5×5×5 k-mesh, spin-polarised): 53 s on 16 vCPUs (AMD EPYC)."]}}